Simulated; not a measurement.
{"formula": "PbRu(PO4)2", "space_group": "C2/m", "property": "Mössbauer parameters", "of": {"nucleus": "99Ru"}, "method": {"name": "r²SCAN", "program": "dft", "known_error": "In our tests its isomer shifts missed 11 measured ones by 0.06 mm/s on average, of a range of 1.9."}, "notes": ["The parameters are for atoms at rest. Velocities are for the γ ray of 89.4 keV. The coupling is eQVzz, for the excited level's tabulated quadrupole moment Q of +231 mb (Stone, IAEA, INDC(NDS)-0833, 2021).", "The hyperfine field rests on the calculated magnetic order, leaves out its orbital and dipolar parts, which can be as large, and isn't given as a value. In our tests on two oxides, with parallel spins, it was 0.9 and 2.9 times the measured one.", "The isomer shift is against Ru metal, from the density at the nucleus by a straight line that is fitted to the measured shifts of 11 sites. Four of those are complex ions, which we calculated in salts of our own choice. We haven't compared this nucleus's calculated couplings with measured ones.", "Spin–orbit coupling is left out, which can move the gradients at and beside Pb. In our tests it moved some heavy elements' by next to nothing, and Bi's in Bi₂Se₃ by over half.", "The gradients are those of the magnetic state, whose order, uneven filling of the orbitals or slight distortion can give a site a gradient or an asymmetry that the structure's symmetry forbids.", "The gradient at Ru depends on how its open d shell is filled, which spin–orbit coupling, left out here, can change. In our tests on four salts of Fe with nearly degenerate d orbitals, the splittings were mostly 1.6 to 3 times too large.", "The remaining notes are on the crystal's structure and ground state.", "The magnetic orders were compared without spin–orbit coupling, which is strong on Ru, and can change which is lowest.", "r²SCAN can choose the wrong magnetic order, or give one to a crystal that really has none."], "caution": "The crystal's structure or ground state is in some doubt; see the notes after the results.", "structure": {"cell": {"a": 8.007, "b": 5.231, "c": 7.479, "beta": 93.98}, "sites": [["Pb", "2a", 0, 0, 0], ["Ru", "2c", 0, 0, 0.5], ["P", "4i", 0.3682, 0, 0.7107], ["O", "4i", 0.2408, 0, 0.5472], ["O", "4i", 0.3025, 0, 0.8947], ["O", "8j", 0.02, 0.2573, 0.3046]], "relaxed_in": "r²SCAN", "starting_structure": "a calculated one from the Open Quantum Materials Database"}, "values": {"sites": {"Ru": {"isomer_shift_mm_per_s": -0.31, "quadrupole_coupling_mm_per_s": -1.49, "Vzz_1e21_V_per_m2": -19.3, "asymmetry": 0.56, "Vzz_axis": "at 58° to its shortest bond (to O)", "contact_hyperfine_field_T": null}}}, "ground_state": {"method": "r²SCAN", "program": "dft", "energy_above_hull_meV_per_atom": 4, "magnetic_order": "antiferromagnetic"}, "notes_on_the_results": {"notes": ["At Ru the calculation gives a contact hyperfine field of size 36.8 T.", "By Löwdin's projections, Ru's d orbitals hold 6.09 electrons, and dxy + dx²−y² − (dxz + dyz)/2 − dz² is −0.49, with z along the axis of Vzz. These counts move charge from anions to cations, so they compare only between sites with like neighbours, and to about 0.03 electron. A positive imbalance makes Vzz more positive, but uneven p orbitals, which aren't counted, often outweigh it.", "The remaining notes are on the crystal's structure and ground state.", "Without a U, the gap in r²SCAN of a compound with moments on an open d shell can be several times too narrow."]}, "run_times": {"this_property": ["r²SCAN single point with electric field gradients (24 atoms, 128 k-points, spin-polarised): 31 s on 16 vCPUs (AMD EPYC).", "r²SCAN single point (24 atoms, 128 k-points, spin-polarised): 84 s on 16 vCPUs (Intel Xeon).", "Together these used 31 vCPU-minutes."]}}